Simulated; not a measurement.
{"formula": "(NH4)3Ta2(NH)3Cl7", "space_group": "Cmcm", "property": "band gap", "method": {"name": "HSE06, without phonons or spin–orbit coupling, but for the values that name the coupling", "program": "dft", "known_error": "We have no test on such crystals, and in our tests on other compounds of early transition metals HSE06 was usually wider than the measured gap, mostly an edge of absorption, by 0.4 to 1.0 eV."}, "notes": ["HSE06's band edges were sought on its k-mesh, at points where the ground state's bands lie at or near their edges, and where its own levels pointed to a narrower gap. So a place that symmetry doesn't fix is usually taken from those bands, and is only rough.", "The change that spin–orbit coupling makes to the gap is from HSE06 made self-consistent with it.", "Coordinates of k are in the reciprocal axes of the conventional cell."], "caution": "The crystal's structure or ground state is in some doubt; see the notes after the results.", "structure": {"cell": {"a": 10.813, "b": 19.012, "c": 7.758}, "sites": [["Ta", "4a", 0, 0, 0], ["Ta", "4c", 0, 0.1746, 0.25], ["N", "4c", 0, 0.5989, 0.25], ["N", "4c", 0, 0.9681, 0.25], ["N", "8f", 0, 0.1054, 0.0687], ["N", "8g", 0.2613, 0.8597, 0.25], ["H", "4c", 0, 0.9147, 0.25], ["H", "8f", 0, 0.1373, 0.5374], ["H", "8f", 0, 0.4331, 0.6439], ["H", "8g", 0.0775, 0.6299, 0.25], ["H", "8g", 0.2045, 0.9028, 0.25], ["H", "8g", 0.1473, 0.3805, 0.25], ["H", "16h", 0.2486, 0.1704, 0.6426], ["Cl", "4c", 0, 0.4387, 0.25], ["Cl", "8e", 0.224, 0, 0], ["Cl", "8f", 0, 0.2686, 0.0225], ["Cl", "8g", 0.2243, 0.1871, 0.25]], "relaxed_in": "r²SCAN+rVV10", "starting_structure": "a measured one from the Crystallography Open Database"}, "values": {"band_gap_eV": 3.33, "gap_type": "indirect, but nearly direct", "valence_top_at": "near k = (0.51, 0, 0.33)", "conduction_bottom_at": "Γ", "least_direct_gap_eV": 3.35, "least_direct_gap_at": "Γ", "band_gap_with_spin_orbit_eV": 3.28, "least_direct_gap_with_spin_orbit_eV": 3.29}, "ground_state": {"method": "r²SCAN+rVV10", "program": "dft", "energy_above_hull_meV_per_atom": 95, "band_gap_eV": 2.59, "band_gap_with_spin_orbit_eV": 2.5, "magnetic_order": "none"}, "notes_on_the_results": {"notes": ["The remaining notes are on the crystal's structure and ground state.", "The crystal's relaxation moved far from the starting structure.", "Its volume ends 6% larger and its cell's a ends 6% longer than in the measured structure from which it began, which is beyond the usual error."]}, "run_times": {"this_property": ["HSE06 single point with band energies, 2 runs (60 atoms): 24 s (9 k-points, bands at 1 k-point) and 42 s (12 k-points, bands at 4 k-points) on 32 vCPUs (AMD EPYC).", "HSE06+SOC single point with band energies (60 atoms, 9 k-points, bands at 1 k-point): 2.4 min on 32 vCPUs (AMD EPYC).", "Together these used 1.9 vCPU-hours."]}}